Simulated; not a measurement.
{"fragment": "Cl", "formula": "Cl", "covered_by": "H*, 12 in the cell, or 11.5 a nm²", "face": "δ-Ni₂Si(100)", "about": "Part of a network of reactions for the thermal atomic layer deposition of Ni2Si on itself. The slab was cut from the crystal at rev-vdW-DF2's lattice (a = 5.016, b = 3.715, c = 7.040 Å), and is 6.9 Å thick, with its lowest 44% of atoms held and Ni outermost. In rev-vdW-DF2 it had the lowest surface energy, by only 1 to 3%, of 57 endings of 9 low-index faces that aren't polar, each in its smallest cell, at chemical potentials midway between those of the film's equilibria with its two neighbouring solids. In rev-vdW-DF2's tests of this slab with Cl, CO and an adatom, a finer k-mesh than the energies' moved an energy of adsorption by up to 0.007 eV (0.5%), a wider cell (where the site was the same) by 0.009 eV (0.7%), and more held layers by 0.07 eV (5.0%), where the percentages are of those energies' mean size. The film is taken to be this form of the crystal, though it may grow in another, or be amorphous.", "method": "Plane-wave PAW DFT in our DFT code. rev-vdW-DF2 made the structures and vibrations, from starts that learned potentials proposed, and r²SCAN+rVV10, optB88-vdW and RPBE are single points on those structures. optB88-vdW is close kin to rev-vdW-DF2, so their agreement shows little. RPBE has no dispersion, so it binds large fragments too weakly, to the slab and to each other. A star marks what is adsorbed. Energies are electronic, with no zero-point energy unless they say so. PET-MAD ran with D3 dispersion. The slab is Ni48Si24, with its lowest 32 atoms held, in a cell of 1.05 nm² by 22.5 Å, with a dipole correction. Its k-mesh is 2×2 shifted for structures and 3×3 for energies, which are extrapolated from a Gaussian smearing of 0.2 eV. Each energy had a search for lower electronic states. rev-vdW-DF2's also tested for a magnet, and the other methods have spin only where it found one. In a bond or a structure the slab's atoms are marked (s) and the layer's (l), and z is from the slab's highest atom under the layer alone. Atoms count as bonded within 1.22 times the sum of their covalent radii plus 0.1 Å, and hollows of different stacking aren't told apart. Wavenumbers are with the slab held still, so by the reduced mass the stretch of a bond to one of its atoms is too low, by up to about half where that atom is much the lighter. The layer is held still too, so the stretch of a heavy atom's bond to one of its light atoms can be several times too low. The layer's copies are spectators, and whatever the equation names is added to them. Every structure has that same count, which stay whole on the slab but are arranged anew, and its energy is taken against the layer alone, as its own search arranged it, which needn't be the lowest way. What is added can squeeze the spectators into the rest of a small cell, which can cost more than on a wide face at this coverage. Only a metal atom that is added, bare or in a complex, may bond to spectators, and not if one of its ligands is their like. Any other bond to one counts as another species, and so as another step. Whether such a layer would form, or last at a process's temperature, isn't tested here.", "the_layer_alone_in_rev-vdW-DF2": {"copies_by_their_bonds": {"H to 1 Ni and 1 Si": 8, "H to 2 Ni": 4}}, "known_errors": ["Against 9 binding energies of H, O and small molecules on Ru, Rh and Ir, derived from measurements, the mean absolute error was 0.33 eV (29% of the mean size) in rev-vdW-DF2, 0.49 (43%) in r²SCAN+rVV10, 0.33 (29%) in optB88-vdW and 0.29 (25%) in RPBE. In rev-vdW-DF2, all of them were too strong. RPBE's error is mostly that of NH₃ and two alkanes, which it binds too weakly or not at all. In rev-vdW-DF2, 7 differences between them of over 0.2 eV (0.61 on average) were 25% off, and 100% had the right sign. So rev-vdW-DF2 missed our pass mark (0.2 eV and 25%, with differences under 50% off and 85% right in sign). Trends between faces are barely tested. No measured case had a halogen, a precursor or a large ligand, or was on Mo or a compound.", "That check is of clean faces. Among spectators only two values were checked, water's binding among O on Ru and CO's barrier to burning among O on Rh (with 0.44 of a layer, against the measured 0.5), and the mean absolute error was 0.18 eV (20% of the mean size) in rev-vdW-DF2, 0.33 (37%) in r²SCAN+rVV10, 0.18 (21%) in optB88-vdW and 0.27 (30%) in RPBE. These are too few for a pass.", "A lower arrangement may exist. A fragment that is no step's reactant has seldom had such a start.", "Of 161 random states and tops on covered faces, a search twice as long from another seed found one lower by over 0.1 eV for 29 (18%), by 1.12 eV at most, and only a higher one for 25. It found one for 1 of the 2 that had none.", "In 14 random cases with no spin in the narrower cells, VASP's r²SCAN+rVV10 gave the saddles' heights over their two ends within 0.008 eV of this program's on average (1.0% of their mean size), and 0.04 eV at worst."], "search": "The learned potential PET-MAD relaxed 64 starts, and then 32 changes to the lowest. Some were set aside, as two spectators came within bonding distance (4 starts). Another learned potential relaxed the lowest again. DFT relaxed 5 of the proposed structures.", "reaction": "Cl(g) → Cl*", "its_energy_eV": {"covered": {"rev-vdW-DF2": -3.04, "r²SCAN+rVV10": -3.16, "optB88-vdW": -2.97, "RPBE": -2.48, "range": "0.68 eV, 23% of their mean size (0.19 eV without RPBE)", "signs": "agree"}, "clean": {"rev-vdW-DF2": -3.56, "r²SCAN+rVV10": -3.69, "optB88-vdW": -3.51, "RPBE": -3.08}}, "rise_from_the_clean_face_eV": {"rev-vdW-DF2": 0.52, "r²SCAN+rVV10": 0.52, "optB88-vdW": 0.54, "RPBE": 0.6, "range": "0.08 eV, 15% of their mean size (0.02 eV without RPBE)", "signs": "agree"}, "in_rev-vdW-DF2": {"bonded": "Cl to 2 Ni", "bonded_on_the_clean_face": "Cl to 2 Ni", "bonds_to_the_slab_Å": {"Cl1–Ni(s)": [2.33, 2.33]}, "bader_charge_e": -0.47, "work_function_eV": {"the_layer_alone": 5.33, "with_it": 5.44}, "wavenumbers_cm-1": "99 166 211", "to_the_nearest_spectators_Å": ["Cl1–H(l) 2.94", "Cl1–H(l) 2.94", "Cl1–H(l) 3.30"], "structure_Å": "Cl1 0.00 0.00 1.67; Ni(s) -0.94 1.45 0.11; Ni(s) 1.50 -0.87 0.11; H(l) 2.80 -0.05 0.76; H(l) -0.19 2.79 0.76; H(l) 1.63 -2.53 0.32"}, "run_times": ["a search for a fragment's layers with the learned potential PET-MAD (97 atoms): 1,831 s on 16 vCPUs (AMD EPYC).", "anneals by molecular dynamics, and relaxations with a learned potential, and not DFT (84 atoms): 115 s on one shared H100.", "relaxations with a learned potential, and not DFT, 2 runs (84 to 85 atoms): 1 s each on one shared H100.", "rev-vdW-DF2 relaxation of a slab in our DFT code, 10 runs (84 to 85 atoms): 44 to 78 s each on 16 vCPUs (AMD EPYC, Intel Xeon).", "rev-vdW-DF2 single point on a slab in our DFT code, with a search for lower electronic states, 4 runs (84 to 85 atoms): 35 to 818 s each on 16 vCPUs (AMD EPYC, Intel Xeon).", "a search for a fragment's poses with the learned potential PET-MAD (73 atoms): 44 s on 16 vCPUs (AMD EPYC).", "a search for a fragment's poses among spectators with the learned potential PET-MAD (85 atoms): 204 s on 16 vCPUs (AMD EPYC).", "r²SCAN+rVV10 single point on a slab in our DFT code, with a search for lower electronic states, 2 runs (84 to 85 atoms): 151 to 200 s each on 16 vCPUs (AMD EPYC, Intel Xeon).", "optB88-vdW single point on a slab in our DFT code, with a search for lower electronic states, 2 runs (84 to 85 atoms): 50 to 121 s each on 16 vCPUs (AMD EPYC, Intel Xeon).", "RPBE single point on a slab in our DFT code, with a search for lower electronic states, 2 runs (84 to 85 atoms): 43 to 76 s each on 16 vCPUs (AMD EPYC, Intel Xeon).", "rev-vdW-DF2 force constants of an adsorbate by finite differences in our DFT code (85 atoms): 88 s on 16 vCPUs (AMD EPYC)."]}